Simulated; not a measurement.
{"formula": "Ba5Nb4O15", "space_group": "P-3m1", "property": "shifts of the vibrations at Γ with pressure", "method": {"name": "harmonic modes at Γ, from force constants by perturbation theory in r²SCAN, in cells with 2% less and more volume, with the shape and atoms relaxed", "program": "The DFT code, with our own scripts for the modes and their slopes", "known_error": "In our tests on 14 insulators without moments, half of 62 measured slopes, all under 10 cm⁻¹ per GPa, were met within 0.4, and nine in ten within 1.1."}, "notes": ["A Grüneisen parameter is −d ln ν/d ln V, and a slope is that times the frequency over the bulk modulus, both at zero pressure and 0 K.", "In our tests, two codes' Grüneisen parameters differed by up to 0.15 for lines above 170 cm⁻¹, and mostly by up to 0.4 for those from 90 to 150, and none under 90 was compared. For a line near 90 cm⁻¹ that pressure softens fast, they were −5.9 and −4.4.", "Polar modes are taken at their transverse frequencies.", "The remaining notes are on the crystal's structure and ground state.", "In a wide-gap oxide of Ti, V, Nb, Ta, Mo or W, the gap in r²SCAN is typically 0 to 15% below the measured edge of absorption, by our tests."], "structure": {"cell": {"a": 5.812, "c": 11.82}, "sites": [["Ba", "1a", 0, 0, 0], ["Ba", "2d", "1/3", "2/3", 0.2084], ["Ba", "2d", "1/3", "2/3", 0.5708], ["Nb", "2c", 0, 0, 0.3169], ["Nb", "2d", "1/3", "2/3", 0.8949], ["O", "3e", 0.5, 0, 0], ["O", "6i", 0.1634, 0.8366, 0.387], ["O", "6i", 0.1697, 0.8303, 0.8082]], "relaxed_in": "r²SCAN", "starting_structure": "a measured one from the Crystallography Open Database"}, "values": {"highest_mode_slope_cm-1_per_GPa": 4.1, "highest_mode_gruneisen_parameter": 0.59, "least_gruneisen_parameter_of_modes_from_50_cm-1": 0.22, "modes": [{"frequency_cm-1": 66, "symmetry": "Eu", "allowed_in": "infrared", "gruneisen_parameter": 6.3, "slope_cm-1_per_GPa": 3.4, "kinetic_energy_and_motion": "Ba 71%, O 21%"}, {"frequency_cm-1": 80, "symmetry": "Eg", "allowed_in": "Raman", "gruneisen_parameter": 2.3, "slope_cm-1_per_GPa": 1.5, "kinetic_energy_and_motion": "Ba 67%, Nb 23%"}, {"frequency_cm-1": 94, "symmetry": "A2u", "allowed_in": "infrared", "gruneisen_parameter": 4.3, "slope_cm-1_per_GPa": 3.3, "kinetic_energy_and_motion": "Ba 90%"}, {"frequency_cm-1": 96, "symmetry": "A2g", "allowed_in": "neither Raman nor infrared", "gruneisen_parameter": 4.3, "slope_cm-1_per_GPa": 3.4, "kinetic_energy_and_motion": "O 100%"}, {"frequency_cm-1": 96, "symmetry": "A1g", "allowed_in": "Raman", "gruneisen_parameter": 3.1, "slope_cm-1_per_GPa": 2.5, "kinetic_energy_and_motion": "Ba 98%"}, {"frequency_cm-1": 104, "symmetry": "A1u", "allowed_in": "neither Raman nor infrared", "gruneisen_parameter": 4.2, "slope_cm-1_per_GPa": 3.6, "kinetic_energy_and_motion": "O 100%"}, {"frequency_cm-1": 107, "symmetry": "Eg", "allowed_in": "Raman", "gruneisen_parameter": 3.2, "slope_cm-1_per_GPa": 2.8, "kinetic_energy_and_motion": "Ba 97%"}, {"frequency_cm-1": 107, "symmetry": "Eu", "allowed_in": "infrared", "gruneisen_parameter": 9.0, "slope_cm-1_per_GPa": 8.0, "kinetic_energy_and_motion": "O 56%, Ba 39%"}, {"frequency_cm-1": 111, "symmetry": "Eu", "allowed_in": "infrared", "gruneisen_parameter": 3.7, "slope_cm-1_per_GPa": 3.4, "kinetic_energy_and_motion": "Ba 75%, O 23%"}, {"frequency_cm-1": 113, "symmetry": "A1g", "allowed_in": "Raman", "gruneisen_parameter": 2.1, "slope_cm-1_per_GPa": 2.0, "kinetic_energy_and_motion": "Ba 98%"}, {"frequency_cm-1": 121, "symmetry": "A2u", "allowed_in": "infrared", "gruneisen_parameter": 2.1, "slope_cm-1_per_GPa": 2.1, "kinetic_energy_and_motion": "Ba 96%"}, {"frequency_cm-1": 131, "symmetry": "A2u", "allowed_in": "infrared", "gruneisen_parameter": 2.3, "slope_cm-1_per_GPa": 2.5, "kinetic_energy_and_motion": "Ba 51%, Nb 36%"}, {"frequency_cm-1": 135, "symmetry": "Eu", "allowed_in": "infrared", "gruneisen_parameter": 1.3, "slope_cm-1_per_GPa": 1.4, "kinetic_energy_and_motion": "O 91%"}, {"frequency_cm-1": 148, "symmetry": "Eu", "allowed_in": "infrared", "gruneisen_parameter": 2.7, "slope_cm-1_per_GPa": 3.3, "kinetic_energy_and_motion": "Ba 43%, Nb 34%, O 23%"}, {"frequency_cm-1": 153, "symmetry": "Eg", "allowed_in": "Raman", "gruneisen_parameter": 2.4, "slope_cm-1_per_GPa": 3.0, "kinetic_energy_and_motion": "Nb 41%, Ba 34%, O 25%"}, {"frequency_cm-1": 168, "symmetry": "Eg", "allowed_in": "Raman", "gruneisen_parameter": 1.7, "slope_cm-1_per_GPa": 2.4, "kinetic_energy_and_motion": "O 80%, Nb 20%"}, {"frequency_cm-1": 168, "symmetry": "A1g", "allowed_in": "Raman", "gruneisen_parameter": 1.9, "slope_cm-1_per_GPa": 2.6, "kinetic_energy_and_motion": "Nb 76%, O 22%"}, {"frequency_cm-1": 188, "symmetry": "Eu", "allowed_in": "infrared", "gruneisen_parameter": 3.13, "slope_cm-1_per_GPa": 4.8, "kinetic_energy_and_motion": "Nb 67%, O 23%"}, {"frequency_cm-1": 188, "symmetry": "A1u", "allowed_in": "neither Raman nor infrared", "gruneisen_parameter": 1.03, "slope_cm-1_per_GPa": 1.6, "kinetic_energy_and_motion": "O 100%"}, {"frequency_cm-1": 221, "symmetry": "A2u", "allowed_in": "infrared", "gruneisen_parameter": 1.33, "slope_cm-1_per_GPa": 2.4, "kinetic_energy_and_motion": "Nb 76%, O 20%"}, {"frequency_cm-1": 234, "symmetry": "Eg", "allowed_in": "Raman", "gruneisen_parameter": 1.71, "slope_cm-1_per_GPa": 3.3, "kinetic_energy_and_motion": "O 85%"}, {"frequency_cm-1": 236, "symmetry": "A2g", "allowed_in": "neither Raman nor infrared", "gruneisen_parameter": 0.71, "slope_cm-1_per_GPa": 1.4, "kinetic_energy_and_motion": "O 100%"}, {"frequency_cm-1": 237, "symmetry": "Eu", "allowed_in": "infrared", "gruneisen_parameter": 1.43, "slope_cm-1_per_GPa": 2.8, "kinetic_energy_and_motion": "O 78%, Nb 21%"}, {"frequency_cm-1": 272, "symmetry": "Eu", "allowed_in": "infrared", "gruneisen_parameter": 0.81, "slope_cm-1_per_GPa": 1.8, "kinetic_energy_and_motion": "O 98%"}, {"frequency_cm-1": 272, "symmetry": "A1u", "allowed_in": "neither Raman nor infrared", "gruneisen_parameter": 0.44, "slope_cm-1_per_GPa": 1.0, "kinetic_energy_and_motion": "O 100%"}, {"frequency_cm-1": 281, "symmetry": "A1g", "allowed_in": "Raman", "gruneisen_parameter": 1.25, "slope_cm-1_per_GPa": 2.9, "kinetic_energy_and_motion": "Nb 87%"}, {"frequency_cm-1": 303, "symmetry": "Eg", "allowed_in": "Raman", "gruneisen_parameter": 0.66, "slope_cm-1_per_GPa": 1.6, "kinetic_energy_and_motion": "O 81%, Nb 19%"}, {"frequency_cm-1": 315, "symmetry": "A2u", "allowed_in": "infrared", "gruneisen_parameter": 0.22, "slope_cm-1_per_GPa": 0.6, "kinetic_energy_and_motion": "O 66%, Nb 31%"}, {"frequency_cm-1": 318, "symmetry": "Eg", "allowed_in": "Raman", "gruneisen_parameter": 0.42, "slope_cm-1_per_GPa": 1.1, "kinetic_energy_and_motion": "Nb 51%, O 48%"}, {"frequency_cm-1": 351, "symmetry": "Eu", "allowed_in": "infrared", "gruneisen_parameter": 0.66, "slope_cm-1_per_GPa": 1.9, "kinetic_energy_and_motion": "O 95%"}, {"frequency_cm-1": 382, "symmetry": "Eg", "allowed_in": "Raman", "gruneisen_parameter": 0.45, "slope_cm-1_per_GPa": 1.4, "kinetic_energy_and_motion": "O 93%"}, {"frequency_cm-1": 410, "symmetry": "A2u", "allowed_in": "infrared", "gruneisen_parameter": 0.49, "slope_cm-1_per_GPa": 1.6, "kinetic_energy_and_motion": "O 98%"}, {"frequency_cm-1": 413, "symmetry": "Eu", "allowed_in": "infrared", "gruneisen_parameter": 0.49, "slope_cm-1_per_GPa": 1.6, "kinetic_energy_and_motion": "O 100%"}, {"frequency_cm-1": 421, "symmetry": "A1g", "allowed_in": "Raman", "gruneisen_parameter": 0.5, "slope_cm-1_per_GPa": 1.8, "kinetic_energy_and_motion": "O 91%"}, {"frequency_cm-1": 421, "symmetry": "A2u", "allowed_in": "infrared", "gruneisen_parameter": 0.55, "slope_cm-1_per_GPa": 1.9, "kinetic_energy_and_motion": "O 91%"}, {"frequency_cm-1": 437, "symmetry": "A1g", "allowed_in": "Raman", "gruneisen_parameter": 0.49, "slope_cm-1_per_GPa": 1.8, "kinetic_energy_and_motion": "O 86%"}, {"frequency_cm-1": 478, "symmetry": "Eu", "allowed_in": "infrared", "gruneisen_parameter": 1.37, "slope_cm-1_per_GPa": 5.4, "kinetic_energy_and_motion": "O 98%; stretches Nb–O"}, {"frequency_cm-1": 537, "symmetry": "Eu", "allowed_in": "infrared", "gruneisen_parameter": 1.45, "slope_cm-1_per_GPa": 6.4, "kinetic_energy_and_motion": "O 94%; stretches Nb–O"}, {"frequency_cm-1": 538, "symmetry": "Eg", "allowed_in": "Raman", "gruneisen_parameter": 1.43, "slope_cm-1_per_GPa": 6.3, "kinetic_energy_and_motion": "O 94%; stretches Nb–O"}, {"frequency_cm-1": 558, "symmetry": "A2u", "allowed_in": "infrared", "gruneisen_parameter": 1.33, "slope_cm-1_per_GPa": 6.1, "kinetic_energy_and_motion": "O 91%; stretches Nb–O"}, {"frequency_cm-1": 683, "symmetry": "Eg", "allowed_in": "Raman", "gruneisen_parameter": 0.69, "slope_cm-1_per_GPa": 3.9, "kinetic_energy_and_motion": "O 83%, Nb 17%; stretches Nb–O"}, {"frequency_cm-1": 692, "symmetry": "Eu", "allowed_in": "infrared", "gruneisen_parameter": 0.68, "slope_cm-1_per_GPa": 3.9, "kinetic_energy_and_motion": "O 83%, Nb 17%; stretches Nb–O"}, {"frequency_cm-1": 758, "symmetry": "A1g", "allowed_in": "Raman", "gruneisen_parameter": 0.88, "slope_cm-1_per_GPa": 5.5, "kinetic_energy_and_motion": "O 92%; stretches Nb–O"}, {"frequency_cm-1": 780, "symmetry": "A2u", "allowed_in": "infrared", "gruneisen_parameter": 1.03, "slope_cm-1_per_GPa": 6.6, "kinetic_energy_and_motion": "O 98%; stretches Nb–O"}, {"frequency_cm-1": 849, "symmetry": "A1g", "allowed_in": "Raman", "gruneisen_parameter": 0.53, "slope_cm-1_per_GPa": 3.7, "kinetic_energy_and_motion": "O 95%; stretches Nb–O"}, {"frequency_cm-1": 849, "symmetry": "A2u", "allowed_in": "infrared", "gruneisen_parameter": 0.59, "slope_cm-1_per_GPa": 4.1, "kinetic_energy_and_motion": "O 95%; stretches Nb–O"}], "bulk_modulus_GPa": 121, "percent_change_of_axes_for_1_percent_of_volume": {"a": 0.29, "c": 0.43}}, "ground_state": {"method": "r²SCAN", "program": "dft", "energy_above_hull_meV_per_atom": 0, "magnetic_order": "none"}, "notes_on_the_results": {"notes": ["A separate calculation of its harmonic spectrum, by frozen waves, found no imaginary mode at its own wavevectors."]}, "run_times": {"this_property": ["r²SCAN relaxation in a fixed cell, 5 runs (24 atoms, 196 k-points): from 15 s (4 steps) to 31 s (7 steps) on 16 vCPUs (AMD EPYC), summing to 1.9 min.", "r²SCAN DFPT Γ-point phonons with their ground state, 3 runs (24 atoms, 36 k-points): 37 to 46 s each on 16 vCPUs (AMD EPYC), summing to 2.1 min.", "Together these used 63 vCPU-minutes."]}}